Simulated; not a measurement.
{"formula": "RbTl2AsBr6", "space_group": "R-3", "property": "electric field gradients and quadrupole couplings", "method": {"name": "r²SCAN+rVV10", "program": "dft", "known_error": "In our tests on 74 crystals, 83 quadrupole couplings of various elements lay typically 10% from the measured ones, and within 25% four times in five, though small ones can be far off."}, "notes": ["The gradients are for atoms at rest. Vzz is the tensor's principal value of largest size. A coupling is the size of eQVzz/h, for the isotope's tabulated quadrupole moment Q (Stone, IAEA, INDC(NDS)-0833, 2021).", "Spin–orbit coupling is left out, which can move the gradients at and beside Tl. In our tests it moved some heavy elements' by next to nothing, and Bi's in Bi₂Se₃ by over half.", "We haven't compared a gradient at Tl with measurement, so the known error doesn't cover it.", "The remaining notes are on the crystal's structure and ground state.", "Without spin–orbit coupling, the gap in r²SCAN+rVV10 of a halide of Tl or Pb is typically about 10% too narrow.", "With spin–orbit coupling a gap in r²SCAN+rVV10 is usually too narrow, so it needn't be nearer the real one than the gap without."], "structure": {"cell": {"a": 8.417, "c": 17.457}, "sites": [["Rb", "3a", 0, 0, 0], ["Tl", "6c", 0, 0, 0.2692], ["As", "3b", 0, 0, 0.5], ["Br", "18f", 0.03, 0.2712, 0.5874]], "relaxed_in": "r²SCAN+rVV10", "starting_structure": "a calculated one from the Alexandria database"}, "values": {"sites": {"Rb": {"Vzz_1e21_V_per_m2": 3.48, "asymmetry": 0.0, "isotope": "87Rb", "quadrupole_coupling_size_MHz": 11.2, "highest_NQR_line_MHz": 5.61}, "Tl": {"Vzz_1e21_V_per_m2": 1.17, "asymmetry": 0.0}, "As": {"Vzz_1e21_V_per_m2": -0.36, "asymmetry": 0.0, "isotope": "75As", "quadrupole_coupling_size_MHz": 2.71, "highest_NQR_line_MHz": 1.35}, "Br": {"Vzz_1e21_V_per_m2": 27.4, "asymmetry": 0.2, "Vzz_axis": "towards a neighbouring As", "isotope": "79Br", "quadrupole_coupling_size_MHz": 204, "highest_NQR_line_MHz": 103}}}, "ground_state": {"method": "r²SCAN+rVV10", "program": "dft", "energy_above_hull_meV_per_atom": 69, "magnetic_order": "none"}, "notes_on_the_results": {"notes": ["By Löwdin's projections, Br's p orbital along the axis of Vzz holds 1.62 electrons, and the two across it 1.88 each on average. These counts move charge from anions to cations, so they compare only between sites with like neighbours, and to about 0.03 electron. In our tests such counts followed large changes of a gradient, but not always those of about 10%.", "The remaining notes are on the crystal's structure and ground state.", "The crystal's relaxation began in space group R3 with 10 atoms in the primitive cell, and ended within 0.03 Å of the higher symmetry of space group R-3."]}, "run_times": {"this_property": ["r²SCAN+rVV10 single point with electric field gradients (10 atoms, 5×5×5 k-mesh): 39 s on 4 vCPUs (Intel Xeon).", "r²SCAN+rVV10 single point (10 atoms, 5×5×5 k-mesh): 55 s on 4 vCPUs (Intel Xeon).", "Together these used 6.3 vCPU-minutes."]}}